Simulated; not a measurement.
{"formula": "KHg2F7", "space_group": "Cmmm", "property": "Bader charges", "method": {"name": "r²SCAN, with Bader's analysis of the density", "program": "our DFT code", "known_error": "In our tests on over 100 crystals, our DFT code's and VASP's mean charges of an element differed by 0.01 e in the median, and by about 0.3 e at most, in perchlorates, where our DFT code's match a calculation with all the electrons."}, "notes": ["Sites are numbered by element in the order of the structure's list, and are given only where an element's atoms differ by 0.05 e or more.", "A Bader charge is not an oxidation state: in a salt it's usually smaller, and in an alloy it also counts how the atoms share the space.", "Our own script averages the atoms' charges, and gives any maximum of the density on a bond between two like atoms of a non-metal or metalloid to those atoms.", "Electrons between the atoms, as in an electride, count as an atom's unless the density has a maximum there.", "The values leave out spin–orbit coupling.", "The remaining notes are on the crystal's structure and ground state.", "Without a U, r²SCAN can turn an insulating oxide or halide with moments into a metal.", "r²SCAN can give a metal moments that are too large, or that the real one lacks, and can choose the wrong order."], "caution": "The crystal's structure or ground state is in some doubt; see the notes after the results.", "structure": {"cell": {"a": 6.726, "b": 11.711, "c": 4.254}, "sites": [["K", "2a", 0, 0, 0], ["Hg", "4j", 0, 0.3146, 0.5], ["F", "2c", 0.5, 0, 0.5], ["F", "4i", 0, 0.3114, 0], ["F", "8q", 0.1848, 0.1437, 0.5]], "relaxed_in": "r²SCAN", "starting_structure": "a calculated one from the Alexandria database"}, "values": {"mean_charges_e": {"K": 0.94, "Hg": 1.63, "F": -0.6}, "charges_of_unlike_sites_e": {"F1": -0.56, "F2": -0.59, "F3": -0.62}, "mean_basin_volumes_Å3": {"K": 22.9, "Hg": 14.8, "F": 15.8}}, "ground_state": {"method": "r²SCAN", "program": "our DFT code", "energy_above_hull_meV_per_atom": 74, "magnetic_order": "ferromagnetic", "kind_of_order_is_decided_in_this_method": false}, "notes_on_the_results": {"notes": ["The basins leave out 3% of the cell, where the density is under 0.001 electrons per bohr³.", "The remaining notes are on the crystal's structure and ground state.", "The magnetic order is undecided, since the lowest states are too close to rank with confidence."]}, "run_times": {"this_property": ["Our DFT code, r²SCAN single point with Bader charges (10 atoms, 600 k-points, spin-polarised): 31 s on 16 vCPUs (Intel Xeon)."]}}